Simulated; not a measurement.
{"material": "amorphous Zn₁O₀.₇₃N₀.₁₈ on 4H-SiC", "family": "amorphous insulators on GaN and silicon carbide", "design": {"channel": "4H-SiC", "host": "Zn", "guest": null, "share": 0.3, "nitrogen": 0.2}, "what": "one periodic stack of amorphous Zn₁O₀.₇₃N₀.₁₈ and 4H-SiC(0001), with two interfaces", "formula": "Zn73C120H24N16O61Si120", "method": "Quenched from the melt with the learned potential PET-MAD, and partly relaxed in r²SCAN with the channel's inner planes held. The barriers use this stack's line-up, HSE06 edges for the channel, and dielectric-dependent PBE0 edges for the vibrating glass. The channel is two mirrored halves, whose backs are capped with hydrogen and face each other across a gap.", "check_against_measurements": {"summary": "Barriers for holes were compared with 18 photoemission values from three groups, mostly of simple oxides on GaN. A change of insulator within one group's values was 0.63 eV off, against 1.03 eV for predicting no change, but among the metal oxides alone it was hardly better than predicting no change. Barriers for electrons failed the same check (1.6 eV off, no better than no change), and oxynitrides, the interface's own dipole and the other properties are unchecked.", "properties": {"barrier for holes": {"bar": "missed, with an error in a change of 0.63 eV, where 0.5 was allowed and predicting no change gives 1.03", "least_change_taken_as_resolved": "0.65 eV"}}, "failed": {"barrier for electrons": "an error in a change of 1.63 eV, against a bar of 0.50 and 1.60 for predicting no change"}}, "known_limit": "Against 12 measured cases on GaN and SiC, ten of this method's conduction edges were within about 0.8 eV, as often high as low. MgO's was about 3 eV too low, and that of an oxide of Al and Ti 1.5 eV too high. So a change in the barrier for electrons between insulators was no better than predicting none.", "caveats": ["By our own rule, a cell is partly crystallised if its cations' strongest Bragg peak is over half a perfect crystal's. Glassy ones have 0.15 to 0.4 of it, and some lie between.", "The hybrid's gaps of these glasses can miss those of real films by about 2 eV either way. Silica's is 9.9 eV against a measured 8.9 (Afanas'ev and Stesmans, 2000), and MgO's barriers on GaN are 2.3 eV for holes and 0.1 for electrons, against a measured 1.2 and 2.8 (Supardan and colleagues, 2019)."], "quench_ps": 14.4, "partly_crystallised": false, "strongest_bragg_peak_of_the_cations": 0.38, "barriers_ev": {"electrons": -2.203, "holes": 1.224}, "r2scan_gap_at_one_k_point_ev": 0.081, "largest_force_left_ev_angstrom": 0.361, "structure_from_learned_potential": {"lattice_angstrom": [[9.228, 5.328, 0.0], [-9.228, 5.328, 0.0], [0.0, 0.0, 52.636]], "sites_fractional": [["Si", 0.9986, 0.5055, 0.5201], ["Si", 0.1657, 0.8345, 0.5205], ["Si", 0.001, 0.0051, 0.5211], ["Si", 0.1673, 0.3389, 0.5193], ["Si", 0.3339, 0.6675, 0.5206], ["Si", 0.3326, 0.1677, 0.5202], ["Si", 0.4986, 0.5004, 0.5195], ["Si", 0.669, 0.8401, 0.5198], ["Si", 0.4974, 0.9993, 0.5229], ["Si", 0.6678, 0.3354, 0.521], ["Si", 0.8292, 0.6677, 0.52], ["Si", 0.8367, 0.1729, 0.5221], ["C", 0.1674, 0.669, 0.5086], ["C", 0.3327, 0.001, 0.5091], ["C", 0.1677, 0.1703, 0.5084], ["C", 0.3349, 0.5032, 0.5079], ["C", 0.4993, 0.8355, 0.509], ["C", 0.5007, 0.3341, 0.5087], ["C", 0.6649, 0.6693, 0.5084], ["C", 0.8354, 0.0059, 0.5086], ["C", 0.6659, 0.1674, 0.5098], ["C", 0.8313, 0.5023, 0.5085], ["C", 0.9982, 0.8345, 0.509], ["C", 0.9996, 0.3386, 0.5085], ["Si", 0.1669, 0.667, 0.4728], ["Si", 0.3335, 0.0001, 0.4731], ["Si", 0.1666, 0.1669, 0.4728], ["Si", 0.3337, 0.5008, 0.4724], ["Si", 0.4998, 0.8341, 0.4731], ["Si", 0.5001, 0.3331, 0.4728], ["Si", 0.6664, 0.6673, 0.4726], ["Si", 0.8338, 0.0015, 0.473], ["Si", 0.6663, 0.1663, 0.4736], ["Si", 0.8328, 0.5, 0.4727], ["Si", 0.9996, 0.8336, 0.473], ["Si", 0.9993, 0.3338, 0.4729], ["C", 0.1667, 0.5, 0.4609], ["C", 0.3333, 0.8333, 0.4609], ["C", 0.1667, 1.0, 0.4609], ["C", 0.3333, 0.3333, 0.4609], ["C", 0.5, 0.6667, 0.4609], ["C", 0.5, 0.1667, 0.4609], ["C", 0.6667, 0.5, 0.4609], ["C", 0.8333, 0.8333, 0.4609], ["C", 0.6667, 1.0, 0.4609], ["C", 0.8333, 0.3333, 0.4609], ["C", 0.0, 0.6667, 0.4609], ["C", 0.0, 0.1667, 0.4609], ["Si", 0.1667, 0.5, 0.425], ["Si", 0.3333, 0.8333, 0.425], ["Si", 0.1667, 1.0, 0.425], ["Si", 0.3333, 0.3333, 0.425], ["Si", 0.5, 0.6667, 0.425], ["Si", 0.5, 0.1667, 0.425], ["Si", 0.6667, 0.5, 0.425], ["Si", 0.8333, 0.8333, 0.425], ["Si", 0.6667, 1.0, 0.425], ["Si", 0.8333, 0.3333, 0.425], ["Si", 0.0, 0.6667, 0.425], ["Si", 0.0, 0.1667, 0.425], ["C", 0.1667, 0.6667, 0.413], ["C", 0.3333, 0.0, 0.413], ["C", 0.1667, 0.1667, 0.413], ["C", 0.3333, 0.5, 0.413], ["C", 0.5, 0.8333, 0.413], ["C", 0.5, 0.3333, 0.413], ["C", 0.6667, 0.6667, 0.413], ["C", 0.8333, 0.0, 0.413], ["C", 0.6667, 0.1667, 0.413], ["C", 0.8333, 0.5, 0.413], ["C", 0.0, 0.8333, 0.413], ["C", 0.0, 0.3333, 0.413], ["Si", 0.1667, 0.6667, 0.3771], ["Si", 0.3333, 0.0, 0.3771], ["Si", 0.1667, 0.1667, 0.3771], ["Si", 0.3333, 0.5, 0.3771], ["Si", 0.5, 0.8333, 0.3771], ["Si", 0.5, 0.3333, 0.3771], ["Si", 0.6667, 0.6667, 0.3771], ["Si", 0.8333, 0.0, 0.3771], ["Si", 0.6667, 0.1667, 0.3771], ["Si", 0.8333, 0.5, 0.3771], ["Si", 0.0, 0.8333, 0.3771], ["Si", 0.0, 0.3333, 0.3771], ["C", 1.0, 0.5, 0.3653], ["C", 0.1667, 0.8333, 0.3653], ["C", 0.0, 0.0, 0.3653], ["C", 0.1667, 0.3333, 0.3653], ["C", 0.3333, 0.6667, 0.3653], ["C", 0.3333, 0.1667, 0.3653], ["C", 0.5, 0.5, 0.3653], ["C", 0.6667, 0.8333, 0.3653], ["C", 0.5, 1.0, 0.3653], ["C", 0.6667, 0.3333, 0.3653], ["C", 0.8333, 0.6667, 0.3653], ["C", 0.8333, 0.1667, 0.3653], ["Si", 1.0, 0.5, 0.3293], ["Si", 0.1667, 0.8333, 0.3293], ["Si", 0.0, 0.0, 0.3293], ["Si", 0.1667, 0.3333, 0.3293], ["Si", 0.3333, 0.6667, 0.3293], ["Si", 0.3333, 0.1667, 0.3293], ["Si", 0.5, 0.5, 0.3293], ["Si", 0.6667, 0.8333, 0.3293], ["Si", 0.5, 1.0, 0.3293], ["Si", 0.6667, 0.3333, 0.3293], ["Si", 0.8333, 0.6667, 0.3293], ["Si", 0.8333, 0.1667, 0.3293], ["C", 0.1667, 0.6667, 0.3173], ["C", 0.3333, 0.0, 0.3173], ["C", 0.1667, 0.1667, 0.3173], ["C", 0.3333, 0.5, 0.3173], ["C", 0.5, 0.8333, 0.3173], ["C", 0.5, 0.3333, 0.3173], ["C", 0.6667, 0.6667, 0.3173], ["C", 0.8333, 0.0, 0.3173], ["C", 0.6667, 0.1667, 0.3173], ["C", 0.8333, 0.5, 0.3173], ["C", 0.0, 0.8333, 0.3173], ["C", 0.0, 0.3333, 0.3173], ["H", 0.1667, 0.6667, 0.297], ["H", 0.3333, 0.0, 0.297], ["H", 0.1667, 0.1667, 0.297], ["H", 0.3333, 0.5, 0.297], ["H", 0.5, 0.8333, 0.297], ["H", 0.5, 0.3333, 0.297], ["H", 0.6667, 0.6667, 0.297], ["H", 0.8333, 0.0, 0.297], ["H", 0.6667, 0.1667, 0.297], ["H", 0.8333, 0.5, 0.297], ["H", 0.0, 0.8333, 0.297], ["H", 0.0, 0.3333, 0.297], ["Si", 0.0008, 0.503, 0.0013], ["Si", 0.1677, 0.8316, 0.0005], ["Si", 0.0033, 0.002, 0.9986], ["Si", 0.1669, 0.3314, 0.0008], ["Si", 0.3362, 0.6653, 0.0008], ["Si", 0.3336, 0.1647, 0.0001], ["Si", 0.4961, 0.4969, 0.9977], ["Si", 0.6647, 0.8344, 0.0002], ["Si", 0.499, 0.9994, 0.9994], ["Si", 0.6694, 0.3378, 0.0005], ["Si", 0.8361, 0.6707, 0.9974], ["Si", 0.83, 0.1707, 0.9981], ["C", 0.1691, 0.6666, 0.0125], ["C", 0.3337, 0.9989, 0.0119], ["C", 0.1678, 0.1656, 0.0122], ["C", 0.3337, 0.4984, 0.0122], ["C", 0.5002, 0.8347, 0.0122], ["C", 0.4999, 0.3335, 0.0115], ["C", 0.666, 0.6662, 0.0104], ["C", 0.8338, 0.0031, 0.0108], ["C", 0.6652, 0.1674, 0.0114], ["C", 0.8346, 0.5046, 0.012], ["C", 0.0008, 0.8342, 0.0113], ["C", 0.9982, 0.333, 0.0116], ["Si", 0.1671, 0.6666, 0.0481], ["Si", 0.3335, 0.9999, 0.0478], ["Si", 0.1668, 0.1661, 0.0478], ["Si", 0.3339, 0.4997, 0.0478], ["Si", 0.5002, 0.8338, 0.0479], ["Si", 0.4998, 0.3337, 0.0475], ["Si", 0.6667, 0.6662, 0.047], ["Si", 0.8337, 0.0009, 0.0472], ["Si", 0.6665, 0.1666, 0.0475], ["Si", 0.8334, 0.5014, 0.0478], ["Si", 0.9996, 0.8333, 0.0473], ["Si", 0.9992, 0.3327, 0.0477], ["C", 0.1667, 0.5, 0.0597], ["C", 0.3333, 0.8333, 0.0597], ["C", 0.1667, 1.0, 0.0597], ["C", 0.3333, 0.3333, 0.0597], ["C", 0.5, 0.6667, 0.0597], ["C", 0.5, 0.1667, 0.0597], ["C", 0.6667, 0.5, 0.0597], ["C", 0.8333, 0.8333, 0.0597], ["C", 0.6667, 1.0, 0.0597], ["C", 0.8333, 0.3333, 0.0597], ["C", 0.0, 0.6667, 0.0597], ["C", 0.0, 0.1667, 0.0597], ["Si", 0.1667, 0.5, 0.0957], ["Si", 0.3333, 0.8333, 0.0957], ["Si", 0.1667, 1.0, 0.0957], ["Si", 0.3333, 0.3333, 0.0957], ["Si", 0.5, 0.6667, 0.0957], ["Si", 0.5, 0.1667, 0.0957], ["Si", 0.6667, 0.5, 0.0957], ["Si", 0.8333, 0.8333, 0.0957], ["Si", 0.6667, 1.0, 0.0957], ["Si", 0.8333, 0.3333, 0.0957], ["Si", 0.0, 0.6667, 0.0957], ["Si", 0.0, 0.1667, 0.0957], ["C", 0.1667, 0.6667, 0.1077], ["C", 0.3333, 0.0, 0.1077], ["C", 0.1667, 0.1667, 0.1077], ["C", 0.3333, 0.5, 0.1077], ["C", 0.5, 0.8333, 0.1077], ["C", 0.5, 0.3333, 0.1077], ["C", 0.6667, 0.6667, 0.1077], ["C", 0.8333, 0.0, 0.1077], ["C", 0.6667, 0.1667, 0.1077], ["C", 0.8333, 0.5, 0.1077], ["C", 0.0, 0.8333, 0.1077], ["C", 0.0, 0.3333, 0.1077], ["Si", 0.1667, 0.6667, 0.1435], ["Si", 0.3333, 0.0, 0.1435], ["Si", 0.1667, 0.1667, 0.1435], ["Si", 0.3333, 0.5, 0.1435], ["Si", 0.5, 0.8333, 0.1435], ["Si", 0.5, 0.3333, 0.1435], ["Si", 0.6667, 0.6667, 0.1435], ["Si", 0.8333, 0.0, 0.1435], ["Si", 0.6667, 0.1667, 0.1435], ["Si", 0.8333, 0.5, 0.1435], ["Si", 0.0, 0.8333, 0.1435], ["Si", 0.0, 0.3333, 0.1435], ["C", 1.0, 0.5, 0.1554], ["C", 0.1667, 0.8333, 0.1554], ["C", 0.0, 0.0, 0.1554], ["C", 0.1667, 0.3333, 0.1554], ["C", 0.3333, 0.6667, 0.1554], ["C", 0.3333, 0.1667, 0.1554], ["C", 0.5, 0.5, 0.1554], ["C", 0.6667, 0.8333, 0.1554], ["C", 0.5, 1.0, 0.1554], ["C", 0.6667, 0.3333, 0.1554], ["C", 0.8333, 0.6667, 0.1554], ["C", 0.8333, 0.1667, 0.1554], ["Si", 1.0, 0.5, 0.1913], ["Si", 0.1667, 0.8333, 0.1913], ["Si", 0.0, 0.0, 0.1913], ["Si", 0.1667, 0.3333, 0.1913], ["Si", 0.3333, 0.6667, 0.1913], ["Si", 0.3333, 0.1667, 0.1913], ["Si", 0.5, 0.5, 0.1913], ["Si", 0.6667, 0.8333, 0.1913], ["Si", 0.5, 1.0, 0.1913], ["Si", 0.6667, 0.3333, 0.1913], ["Si", 0.8333, 0.6667, 0.1913], ["Si", 0.8333, 0.1667, 0.1913], ["C", 0.1667, 0.6667, 0.2033], ["C", 0.3333, 0.0, 0.2033], ["C", 0.1667, 0.1667, 0.2033], ["C", 0.3333, 0.5, 0.2033], ["C", 0.5, 0.8333, 0.2033], ["C", 0.5, 0.3333, 0.2033], ["C", 0.6667, 0.6667, 0.2033], ["C", 0.8333, 0.0, 0.2033], ["C", 0.6667, 0.1667, 0.2033], ["C", 0.8333, 0.5, 0.2033], ["C", 0.0, 0.8333, 0.2033], ["C", 0.0, 0.3333, 0.2033], ["H", 0.1667, 0.6667, 0.2237], ["H", 0.3333, 0.0, 0.2237], ["H", 0.1667, 0.1667, 0.2237], ["H", 0.3333, 0.5, 0.2237], ["H", 0.5, 0.8333, 0.2237], ["H", 0.5, 0.3333, 0.2237], ["H", 0.6667, 0.6667, 0.2237], ["H", 0.8333, 0.0, 0.2237], ["H", 0.6667, 0.1667, 0.2237], ["H", 0.8333, 0.5, 0.2237], ["H", 0.0, 0.8333, 0.2237], ["H", 0.0, 0.3333, 0.2237], ["Zn", 0.0244, 0.6955, 0.6764], ["Zn", 0.6199, 0.6267, 0.8978], ["Zn", 0.1391, 0.0102, 0.6901], ["O", 0.1718, 0.8231, 0.9693], ["Zn", 0.6643, 0.1546, 0.57], ["N", 0.4882, 0.4904, 0.9649], ["O", 0.1724, 0.3518, 0.5501], ["O", 0.6795, 0.3468, 0.9693], ["Zn", 0.5264, 0.3583, 0.7878], ["O", 0.1054, 0.4992, 0.5959], ["Zn", 0.3301, 0.9848, 0.9464], ["O", 0.6598, 0.84, 0.9685], ["Zn", 0.337, 0.2868, 0.6698], ["Zn", 0.501, 0.3317, 0.9503], ["O", 0.1343, 0.6179, 0.6945], ["O", 0.8321, 0.495, 0.6785], ["Zn", 0.8483, 0.8852, 0.6659], ["Zn", 0.1215, 0.9601, 0.8834], ["O", 0.7586, 0.9421, 0.7194], ["Zn", 0.3522, 0.1666, 0.9062], ["Zn", 0.87, 0.5904, 0.756], ["O", 0.6503, 0.6264, 0.7083], ["N", 0.682, 0.5253, 0.8791], ["O", 0.7079, 0.5288, 0.7794], ["O", 0.8053, 0.4443, 0.6095], ["Zn", 0.7958, 0.7526, 0.6137], ["N", 0.8451, 0.1841, 0.5548], ["O", 0.1537, 0.4874, 0.9312], ["Zn", 0.3137, 0.2307, 0.6191], ["Zn", 0.1377, 0.8568, 0.6165], ["O", 0.611, 0.098, 0.7573], ["Zn", 0.3465, 0.5633, 0.7572], ["O", 0.861, 0.4792, 0.845], ["Zn", 0.1659, 0.1796, 0.5695], ["Zn", 0.3315, 0.9969, 0.5745], ["O", 0.1615, 0.829, 0.5519], ["O", 0.5625, 0.7539, 0.7552], ["Zn", 0.1192, 0.935, 0.7413], ["Zn", 0.2841, 0.5687, 0.6819], ["Zn", 0.8469, 0.5148, 0.9493], ["Zn", 0.4831, 0.4354, 0.7197], ["Zn", 0.6622, 0.663, 0.9522], ["O", 0.8189, 0.0425, 0.6604], ["Zn", 0.1685, 0.269, 0.8864], ["O", 0.186, 0.0337, 0.6001], ["O", 0.704, 0.7059, 0.6464], ["O", 0.612, 0.1133, 0.6907], ["Zn", 0.0049, 0.3386, 0.9533], ["O", 0.2925, 0.8245, 0.598], ["N", 0.0068, 0.0115, 0.5533], ["O", 0.1407, 0.3314, 0.7527], ["Zn", 0.4998, 0.3349, 0.5698], ["N", 0.1673, 0.2207, 0.6446], ["O", 0.3165, 0.4105, 0.6967], ["Zn", 0.0141, 0.2367, 0.6632], ["O", 0.08, 0.7657, 0.8764], ["Zn", 0.4175, 0.0526, 0.7617], ["O", 0.3449, 0.664, 0.9698], ["O", 0.3309, 0.6607, 0.5519], ["Zn", 0.4193, 0.0963, 0.7088], ["Zn", 0.7031, 0.5818, 0.6753], ["Zn", 0.8403, 0.0122, 0.9569], ["O", 0.9744, 0.2767, 0.6975], ["Zn", 0.6329, 0.3965, 0.6282], ["N", 0.8415, 0.6767, 0.9641], ["O", 0.163, 0.3236, 0.9699], ["Zn", 0.5133, 0.6716, 0.6318], ["N", 0.8859, 0.4403, 0.7399], ["Zn", 0.259, 0.7404, 0.7229], ["Zn", 0.2576, 0.2443, 0.7584], ["O", 0.223, 0.6343, 0.7537], ["O", 0.3351, 0.1709, 0.5518], ["Zn", 0.6618, 0.9606, 0.75], ["Zn", 0.8494, 0.8085, 0.7174], ["Zn", 0.9496, 0.383, 0.8549], ["O", 0.5875, 0.7204, 0.9224], ["Zn", 0.5693, 0.7476, 0.7162], ["Zn", 0.6502, 0.1725, 0.9483], ["Zn", 0.0145, 0.8436, 0.9483], ["O", 0.9321, 0.7884, 0.7487], ["Zn", 0.3635, 0.2343, 0.8458], ["Zn", 0.3124, 0.7524, 0.6317], ["Zn", 0.1761, 0.6699, 0.5729], ["Zn", 0.8179, 0.2697, 0.6204], ["O", 0.8151, 0.6622, 0.5517], ["O", 0.3349, 0.1571, 0.9687], ["Zn", 0.6692, 0.4453, 0.8453], ["Zn", 0.638, 0.6415, 0.7669], ["O", 0.4987, 0.4958, 0.551], ["Zn", 0.9468, 0.4506, 0.7045], ["Zn", 0.4929, 0.8032, 0.9445], ["Zn", 0.3523, 0.5173, 0.577], ["Zn", 0.0033, 0.8509, 0.5689], ["O", 0.1692, 0.1167, 0.7249], ["Zn", 0.1324, 0.2785, 0.7168], ["O", 0.4974, 0.9968, 0.9679], ["N", 0.0431, 0.3308, 0.8765], ["O", 0.3269, 0.1011, 0.678], ["Zn", 0.0033, 0.5459, 0.6248], ["Zn", 0.1662, 0.1469, 0.9468], ["Zn", 0.654, 0.6747, 0.5696], ["O", 0.6756, 0.8455, 0.5509], ["Zn", 0.6969, 0.284, 0.7417], ["O", 0.2994, 0.9369, 0.7328], ["Zn", 0.1978, 0.7998, 0.9051], ["O", 0.4408, 0.4537, 0.7561], ["Zn", 0.0366, 0.0685, 0.6226], ["N", 0.528, 0.6873, 0.5946], ["O", 0.9807, 0.3636, 0.6404], ["Zn", 0.6638, 0.3788, 0.9037], ["N", 0.0054, 0.0034, 0.966], ["N", 0.1651, 0.9595, 0.9213], ["N", 0.2503, 0.1531, 0.8728], ["O", 0.1191, 0.7253, 0.6425], ["O", 0.8523, 0.9602, 0.6071], ["N", 0.4904, 0.9927, 0.5556], ["O", 0.5515, 0.3875, 0.6604], ["O", 0.5135, 0.8614, 0.643], ["O", 0.9433, 0.7265, 0.5978], ["Zn", 0.7017, 0.9844, 0.628], ["Zn", 0.176, 0.4035, 0.624], ["Zn", 0.0478, 0.4423, 0.754], ["O", 0.4224, 0.7636, 0.6992], ["O", 0.9938, 0.5179, 0.5514], ["O", 0.8762, 0.4786, 0.9142], ["O", 0.6758, 0.1103, 0.6052], ["Zn", 0.3172, 0.4625, 0.9451], ["N", 0.5346, 0.2197, 0.9236], ["Zn", 0.0085, 0.3518, 0.5699], ["O", 0.34, 0.8158, 0.927], ["O", 0.2502, 0.3339, 0.5948], ["Zn", 0.1861, 0.661, 0.9506], ["Zn", 0.8939, 0.606, 0.8775], ["O", 0.2657, 0.2907, 0.9206], ["Zn", 0.8421, 0.5223, 0.5747], ["O", 0.363, 0.1749, 0.7768], ["O", 0.554, 0.2972, 0.7189], ["Zn", 0.4947, 0.8342, 0.5755], ["Zn", 0.018, 0.4252, 0.904], ["O", 0.0035, 0.5097, 0.9699], ["Zn", 0.6491, 0.3121, 0.6843], ["Zn", 0.8448, 0.0166, 0.5704], ["Zn", 0.5116, 0.926, 0.676], ["O", 0.3123, 0.5729, 0.6446], ["N", 0.9634, 0.8358, 0.6859], ["O", 0.5071, 0.3457, 0.8242], ["N", 0.8223, 0.1774, 0.9641], ["O", 0.4921, 0.2844, 0.6037], ["Zn", 0.7862, 0.0974, 0.6971], ["O", 0.6721, 0.344, 0.5528]]}, "structure_after_r2scan": {"lattice_angstrom": [[9.228, 5.328, 0.0], [-9.228, 5.328, 0.0], [0.0, 0.0, 52.636]], "sites_fractional": [["Si", 0.999, 0.5032, 0.52], ["Si", 0.1653, 0.8314, 0.5206], ["Si", 0.9999, 0.0011, 0.5212], ["Si", 0.1681, 0.3363, 0.5197], ["Si", 0.3347, 0.6651, 0.5203], ["Si", 0.3316, 0.1643, 0.5201], ["Si", 0.4976, 0.4964, 0.5193], ["Si", 0.6672, 0.8364, 0.5197], ["Si", 0.4968, 0.9966, 0.523], ["Si", 0.6682, 0.3333, 0.5211], ["Si", 0.8288, 0.6647, 0.5198], ["Si", 0.8351, 0.1692, 0.5224], ["C", 0.1678, 0.6667, 0.5087], ["C", 0.3321, 0.9982, 0.5092], ["C", 0.1667, 0.1676, 0.5086], ["C", 0.3342, 0.5002, 0.508], ["C", 0.4991, 0.8334, 0.5089], ["C", 0.5005, 0.3312, 0.5088], ["C", 0.6639, 0.6662, 0.5085], ["C", 0.8343, 0.0026, 0.5088], ["C", 0.6655, 0.1652, 0.5101], ["C", 0.8317, 0.4998, 0.5085], ["C", 0.9981, 0.8319, 0.509], ["C", 0.9998, 0.3355, 0.509], ["Si", 0.1671, 0.6667, 0.4728], ["Si", 0.3334, 0.9995, 0.4731], ["Si", 0.1664, 0.1666, 0.4728], ["Si", 0.3336, 0.5002, 0.4724], ["Si", 0.4997, 0.8338, 0.473], ["Si", 0.5001, 0.3326, 0.4727], ["Si", 0.6661, 0.6667, 0.4726], ["Si", 0.8336, 0.001, 0.473], ["Si", 0.6662, 0.1659, 0.4736], ["Si", 0.8329, 0.4996, 0.4726], ["Si", 0.9997, 0.8332, 0.4729], ["Si", 0.9995, 0.3333, 0.473], ["C", 0.1667, 0.5, 0.4609], ["C", 0.3333, 0.8333, 0.4609], ["C", 0.1667, 1.0, 0.4609], ["C", 0.3333, 0.3333, 0.4609], ["C", 0.5, 0.6667, 0.4609], ["C", 0.5, 0.1667, 0.4609], ["C", 0.6667, 0.5, 0.4609], ["C", 0.8333, 0.8333, 0.4609], ["C", 0.6667, 1.0, 0.4609], ["C", 0.8333, 0.3333, 0.4609], ["C", 0.0, 0.6667, 0.4609], ["C", 0.0, 0.1667, 0.4609], ["Si", 0.1667, 0.5, 0.425], ["Si", 0.3333, 0.8333, 0.425], ["Si", 0.1667, 1.0, 0.425], ["Si", 0.3333, 0.3333, 0.425], ["Si", 0.5, 0.6667, 0.425], ["Si", 0.5, 0.1667, 0.425], ["Si", 0.6667, 0.5, 0.425], ["Si", 0.8333, 0.8333, 0.425], ["Si", 0.6667, 1.0, 0.425], ["Si", 0.8333, 0.3333, 0.425], ["Si", 0.0, 0.6667, 0.425], ["Si", 0.0, 0.1667, 0.425], ["C", 0.1667, 0.6667, 0.413], ["C", 0.3333, 0.0, 0.413], ["C", 0.1667, 0.1667, 0.413], ["C", 0.3333, 0.5, 0.413], ["C", 0.5, 0.8333, 0.413], ["C", 0.5, 0.3333, 0.413], ["C", 0.6667, 0.6667, 0.413], ["C", 0.8333, 0.0, 0.413], ["C", 0.6667, 0.1667, 0.413], ["C", 0.8333, 0.5, 0.413], ["C", 0.0, 0.8333, 0.413], ["C", 0.0, 0.3333, 0.413], ["Si", 0.1667, 0.6667, 0.3771], ["Si", 0.3333, 0.0, 0.3771], ["Si", 0.1667, 0.1667, 0.3771], ["Si", 0.3333, 0.5, 0.3771], ["Si", 0.5, 0.8333, 0.3771], ["Si", 0.5, 0.3333, 0.3771], ["Si", 0.6667, 0.6667, 0.3771], ["Si", 0.8333, 0.0, 0.3771], ["Si", 0.6667, 0.1667, 0.3771], ["Si", 0.8333, 0.5, 0.3771], ["Si", 0.0, 0.8333, 0.3771], ["Si", 0.0, 0.3333, 0.3771], ["C", 1.0, 0.5, 0.3653], ["C", 0.1667, 0.8333, 0.3653], ["C", 0.0, 0.0, 0.3653], ["C", 0.1667, 0.3333, 0.3653], ["C", 0.3333, 0.6667, 0.3653], ["C", 0.3333, 0.1667, 0.3653], ["C", 0.5, 0.5, 0.3653], ["C", 0.6667, 0.8333, 0.3653], ["C", 0.5, 1.0, 0.3653], ["C", 0.6667, 0.3333, 0.3653], ["C", 0.8333, 0.6667, 0.3653], ["C", 0.8333, 0.1667, 0.3653], ["Si", 1.0, 0.5, 0.3293], ["Si", 0.1667, 0.8333, 0.3293], ["Si", 0.0, 0.0, 0.3293], ["Si", 0.1667, 0.3333, 0.3293], ["Si", 0.3333, 0.6667, 0.3293], ["Si", 0.3333, 0.1667, 0.3293], ["Si", 0.5, 0.5, 0.3293], ["Si", 0.6667, 0.8333, 0.3293], ["Si", 0.5, 1.0, 0.3293], ["Si", 0.6667, 0.3333, 0.3293], ["Si", 0.8333, 0.6667, 0.3293], ["Si", 0.8333, 0.1667, 0.3293], ["C", 0.1667, 0.6667, 0.3173], ["C", 0.3333, 0.0, 0.3173], ["C", 0.1667, 0.1667, 0.3173], ["C", 0.3333, 0.5, 0.3173], ["C", 0.5, 0.8333, 0.3173], ["C", 0.5, 0.3333, 0.3173], ["C", 0.6667, 0.6667, 0.3173], ["C", 0.8333, 0.0, 0.3173], ["C", 0.6667, 0.1667, 0.3173], ["C", 0.8333, 0.5, 0.3173], ["C", 0.0, 0.8333, 0.3173], ["C", 0.0, 0.3333, 0.3173], ["H", 0.1667, 0.6667, 0.297], ["H", 0.3333, 0.0, 0.297], ["H", 0.1667, 0.1667, 0.297], ["H", 0.3333, 0.5, 0.297], ["H", 0.5, 0.8333, 0.297], ["H", 0.5, 0.3333, 0.297], ["H", 0.6667, 0.6667, 0.297], ["H", 0.8333, 0.0, 0.297], ["H", 0.6667, 0.1667, 0.297], ["H", 0.8333, 0.5, 0.297], ["H", 0.0, 0.8333, 0.297], ["H", 0.0, 0.3333, 0.297], ["Si", 0.001, 0.5026, 0.0014], ["Si", 0.1678, 0.8314, 0.0006], ["Si", 0.0029, 0.0014, 0.999], ["Si", 0.1671, 0.3316, 0.001], ["Si", 0.3358, 0.6652, 0.001], ["Si", 0.3337, 0.1645, 0.0002], ["Si", 0.4962, 0.4971, 0.9981], ["Si", 0.6641, 0.8338, 0.0005], ["Si", 0.4989, 0.9992, 0.9997], ["Si", 0.6694, 0.3372, 0.0008], ["Si", 0.8358, 0.6702, 0.9979], ["Si", 0.8303, 0.17, 0.9984], ["C", 0.1689, 0.6665, 0.0126], ["C", 0.3335, 0.9988, 0.0121], ["C", 0.1679, 0.1657, 0.0122], ["C", 0.3336, 0.4984, 0.0123], ["C", 0.5, 0.8344, 0.0123], ["C", 0.5, 0.3334, 0.0116], ["C", 0.6659, 0.666, 0.0107], ["C", 0.8337, 0.0023, 0.0109], ["C", 0.6654, 0.1672, 0.0116], ["C", 0.8347, 0.504, 0.0121], ["C", 0.001, 0.834, 0.0115], ["C", 0.9987, 0.3329, 0.0117], ["Si", 0.1671, 0.6666, 0.0481], ["Si", 0.3334, 0.9998, 0.0478], ["Si", 0.1668, 0.166, 0.0478], ["Si", 0.3338, 0.4996, 0.0478], ["Si", 0.5, 0.8337, 0.048], ["Si", 0.4997, 0.3336, 0.0475], ["Si", 0.6665, 0.6661, 0.0471], ["Si", 0.8336, 0.0008, 0.0473], ["Si", 0.6665, 0.1664, 0.0476], ["Si", 0.8335, 0.5013, 0.0478], ["Si", 0.9997, 0.8333, 0.0474], ["Si", 0.9992, 0.3327, 0.0477], ["C", 0.1667, 0.5, 0.0597], ["C", 0.3333, 0.8333, 0.0597], ["C", 0.1667, 1.0, 0.0597], ["C", 0.3333, 0.3333, 0.0597], ["C", 0.5, 0.6667, 0.0597], ["C", 0.5, 0.1667, 0.0597], ["C", 0.6667, 0.5, 0.0597], ["C", 0.8333, 0.8333, 0.0597], ["C", 0.6667, 1.0, 0.0597], ["C", 0.8333, 0.3333, 0.0597], ["C", 0.0, 0.6667, 0.0597], ["C", 0.0, 0.1667, 0.0597], ["Si", 0.1667, 0.5, 0.0957], ["Si", 0.3333, 0.8333, 0.0957], ["Si", 0.1667, 1.0, 0.0957], ["Si", 0.3333, 0.3333, 0.0957], ["Si", 0.5, 0.6667, 0.0957], ["Si", 0.5, 0.1667, 0.0957], ["Si", 0.6667, 0.5, 0.0957], ["Si", 0.8333, 0.8333, 0.0957], ["Si", 0.6667, 1.0, 0.0957], ["Si", 0.8333, 0.3333, 0.0957], ["Si", 0.0, 0.6667, 0.0957], ["Si", 0.0, 0.1667, 0.0957], ["C", 0.1667, 0.6667, 0.1077], ["C", 0.3333, 0.0, 0.1077], ["C", 0.1667, 0.1667, 0.1077], ["C", 0.3333, 0.5, 0.1077], ["C", 0.5, 0.8333, 0.1077], ["C", 0.5, 0.3333, 0.1077], ["C", 0.6667, 0.6667, 0.1077], ["C", 0.8333, 0.0, 0.1077], ["C", 0.6667, 0.1667, 0.1077], ["C", 0.8333, 0.5, 0.1077], ["C", 0.0, 0.8333, 0.1077], ["C", 0.0, 0.3333, 0.1077], ["Si", 0.1667, 0.6667, 0.1435], ["Si", 0.3333, 0.0, 0.1435], ["Si", 0.1667, 0.1667, 0.1435], ["Si", 0.3333, 0.5, 0.1435], ["Si", 0.5, 0.8333, 0.1435], ["Si", 0.5, 0.3333, 0.1435], ["Si", 0.6667, 0.6667, 0.1435], ["Si", 0.8333, 0.0, 0.1435], ["Si", 0.6667, 0.1667, 0.1435], ["Si", 0.8333, 0.5, 0.1435], ["Si", 0.0, 0.8333, 0.1435], ["Si", 0.0, 0.3333, 0.1435], ["C", 1.0, 0.5, 0.1554], ["C", 0.1667, 0.8333, 0.1554], ["C", 0.0, 0.0, 0.1554], ["C", 0.1667, 0.3333, 0.1554], ["C", 0.3333, 0.6667, 0.1554], ["C", 0.3333, 0.1667, 0.1554], ["C", 0.5, 0.5, 0.1554], ["C", 0.6667, 0.8333, 0.1554], ["C", 0.5, 1.0, 0.1554], ["C", 0.6667, 0.3333, 0.1554], ["C", 0.8333, 0.6667, 0.1554], ["C", 0.8333, 0.1667, 0.1554], ["Si", 1.0, 0.5, 0.1913], ["Si", 0.1667, 0.8333, 0.1913], ["Si", 0.0, 0.0, 0.1913], ["Si", 0.1667, 0.3333, 0.1913], ["Si", 0.3333, 0.6667, 0.1913], ["Si", 0.3333, 0.1667, 0.1913], ["Si", 0.5, 0.5, 0.1913], ["Si", 0.6667, 0.8333, 0.1913], ["Si", 0.5, 1.0, 0.1913], ["Si", 0.6667, 0.3333, 0.1913], ["Si", 0.8333, 0.6667, 0.1913], ["Si", 0.8333, 0.1667, 0.1913], ["C", 0.1667, 0.6667, 0.2033], ["C", 0.3333, 0.0, 0.2033], ["C", 0.1667, 0.1667, 0.2033], ["C", 0.3333, 0.5, 0.2033], ["C", 0.5, 0.8333, 0.2033], ["C", 0.5, 0.3333, 0.2033], ["C", 0.6667, 0.6667, 0.2033], ["C", 0.8333, 0.0, 0.2033], ["C", 0.6667, 0.1667, 0.2033], ["C", 0.8333, 0.5, 0.2033], ["C", 0.0, 0.8333, 0.2033], ["C", 0.0, 0.3333, 0.2033], ["H", 0.1667, 0.6667, 0.2237], ["H", 0.3333, 0.0, 0.2237], ["H", 0.1667, 0.1667, 0.2237], ["H", 0.3333, 0.5, 0.2237], ["H", 0.5, 0.8333, 0.2237], ["H", 0.5, 0.3333, 0.2237], ["H", 0.6667, 0.6667, 0.2237], ["H", 0.8333, 0.0, 0.2237], ["H", 0.6667, 0.1667, 0.2237], ["H", 0.8333, 0.5, 0.2237], ["H", 0.0, 0.8333, 0.2237], ["H", 0.0, 0.3333, 0.2237], ["Zn", 0.0231, 0.6533, 0.6761], ["Zn", 0.6222, 0.6295, 0.8978], ["Zn", 0.1539, 0.9698, 0.6707], ["O", 0.1716, 0.8232, 0.9694], ["Zn", 0.6599, 0.1451, 0.571], ["N", 0.4886, 0.491, 0.9651], ["O", 0.1765, 0.3478, 0.5509], ["O", 0.68, 0.3468, 0.9696], ["Zn", 0.5423, 0.3289, 0.788], ["O", 0.1172, 0.4894, 0.5945], ["Zn", 0.3308, 0.9842, 0.947], ["O", 0.659, 0.8383, 0.9688], ["Zn", 0.3556, 0.2602, 0.6686], ["Zn", 0.503, 0.3326, 0.9507], ["O", 0.1345, 0.5795, 0.6942], ["O", 0.834, 0.4519, 0.6757], ["Zn", 0.8499, 0.8422, 0.6635], ["Zn", 0.1285, 0.9615, 0.8834], ["O", 0.7682, 0.9033, 0.717], ["Zn", 0.3557, 0.1686, 0.9067], ["Zn", 0.8626, 0.5332, 0.7513], ["O", 0.6552, 0.5953, 0.7032], ["N", 0.6837, 0.5265, 0.8795], ["O", 0.7172, 0.495, 0.777], ["O", 0.8167, 0.4106, 0.608], ["Zn", 0.7732, 0.729, 0.6105], ["N", 0.8417, 0.1772, 0.5556], ["O", 0.1539, 0.4872, 0.9312], ["Zn", 0.3127, 0.1899, 0.6182], ["Zn", 0.1255, 0.8144, 0.6141], ["O", 0.6095, 0.0511, 0.7559], ["Zn", 0.3544, 0.5322, 0.7546], ["O", 0.8624, 0.4751, 0.8464], ["Zn", 0.1638, 0.171, 0.5688], ["Zn", 0.3313, 0.9889, 0.5745], ["O", 0.16, 0.8224, 0.5521], ["O", 0.567, 0.7132, 0.7514], ["Zn", 0.1033, 0.8908, 0.7375], ["Zn", 0.2906, 0.5437, 0.6816], ["Zn", 0.8475, 0.5148, 0.9497], ["Zn", 0.497, 0.4125, 0.7181], ["Zn", 0.663, 0.6627, 0.9522], ["O", 0.8354, 0.0094, 0.6579], ["Zn", 0.1693, 0.2668, 0.8866], ["O", 0.1785, 0.9992, 0.5992], ["O", 0.6993, 0.6708, 0.6449], ["O", 0.647, 0.095, 0.6935], ["Zn", 0.0052, 0.3375, 0.9533], ["O", 0.2967, 0.8067, 0.5981], ["N", 0.0039, 0.0031, 0.5537], ["O", 0.1439, 0.2876, 0.7519], ["Zn", 0.4982, 0.3254, 0.5691], ["N", 0.1731, 0.1358, 0.648], ["O", 0.3276, 0.3791, 0.6947], ["Zn", 0.0354, 0.1991, 0.6607], ["O", 0.0834, 0.7662, 0.8766], ["Zn", 0.4194, 0.0134, 0.7617], ["O", 0.3434, 0.6635, 0.97], ["O", 0.3351, 0.6558, 0.5518], ["Zn", 0.3648, 0.0758, 0.7128], ["Zn", 0.7046, 0.5365, 0.6707], ["Zn", 0.8379, 0.0091, 0.9565], ["O", 0.9962, 0.2399, 0.6948], ["Zn", 0.6349, 0.3324, 0.625], ["N", 0.8418, 0.6772, 0.9645], ["O", 0.1629, 0.3232, 0.9701], ["Zn", 0.5148, 0.6549, 0.6327], ["N", 0.8797, 0.3818, 0.7364], ["Zn", 0.2595, 0.7073, 0.7227], ["Zn", 0.2725, 0.215, 0.7592], ["O", 0.2191, 0.5882, 0.7523], ["O", 0.3318, 0.1645, 0.5517], ["Zn", 0.6612, 0.9183, 0.7464], ["Zn", 0.8534, 0.7692, 0.7131], ["Zn", 0.947, 0.3749, 0.8562], ["O", 0.5953, 0.7278, 0.9223], ["Zn", 0.5755, 0.7196, 0.7107], ["Zn", 0.6521, 0.1724, 0.9487], ["Zn", 0.0145, 0.8435, 0.9485], ["O", 0.9207, 0.7346, 0.745], ["Zn", 0.3693, 0.2318, 0.8458], ["Zn", 0.321, 0.7402, 0.6317], ["Zn", 0.179, 0.6627, 0.5715], ["Zn", 0.8423, 0.2367, 0.617], ["O", 0.8144, 0.6567, 0.5515], ["O", 0.3354, 0.1574, 0.9688], ["Zn", 0.6709, 0.443, 0.8461], ["Zn", 0.6493, 0.607, 0.7633], ["O", 0.4953, 0.4876, 0.5511], ["Zn", 0.9502, 0.402, 0.7015], ["Zn", 0.4928, 0.8015, 0.945], ["Zn", 0.3495, 0.504, 0.5758], ["Zn", 0.9979, 0.8385, 0.5685], ["O", 0.1956, 0.0899, 0.7262], ["Zn", 0.146, 0.2401, 0.7159], ["O", 0.4978, 0.9972, 0.9682], ["N", 0.0235, 0.3055, 0.8784], ["O", 0.3558, 0.0367, 0.6768], ["Zn", 0.0059, 0.5132, 0.625], ["Zn", 0.1667, 0.1471, 0.9472], ["Zn", 0.6508, 0.6661, 0.568], ["O", 0.6704, 0.8385, 0.551], ["Zn", 0.6895, 0.2183, 0.7342], ["O", 0.2883, 0.895, 0.7347], ["Zn", 0.1984, 0.7972, 0.9055], ["O", 0.4471, 0.4217, 0.7539], ["Zn", 0.0334, 0.0319, 0.6206], ["N", 0.5295, 0.6748, 0.5952], ["O", 0.0033, 0.3257, 0.6375], ["Zn", 0.6641, 0.379, 0.9038], ["N", 0.0047, 0.0029, 0.9661], ["N", 0.1656, 0.9578, 0.9215], ["N", 0.2565, 0.1559, 0.8732], ["O", 0.1202, 0.6944, 0.6417], ["O", 0.8467, 0.943, 0.6062], ["N", 0.4888, 0.986, 0.5559], ["O", 0.5556, 0.3397, 0.6572], ["O", 0.5106, 0.8446, 0.6466], ["O", 0.9295, 0.7031, 0.5971], ["Zn", 0.6926, 0.96, 0.6295], ["Zn", 0.1938, 0.4033, 0.6204], ["Zn", 0.0463, 0.394, 0.7511], ["O", 0.4221, 0.7415, 0.6987], ["O", 0.9962, 0.5133, 0.5516], ["O", 0.8787, 0.4843, 0.9141], ["O", 0.6689, 0.0896, 0.6068], ["Zn", 0.3173, 0.4611, 0.9454], ["N", 0.5376, 0.2199, 0.9241], ["Zn", 0.007, 0.3458, 0.5688], ["O", 0.3405, 0.8154, 0.9275], ["O", 0.2587, 0.3118, 0.5965], ["Zn", 0.1848, 0.6601, 0.951], ["Zn", 0.8964, 0.6064, 0.8784], ["O", 0.2666, 0.29, 0.9208], ["Zn", 0.8412, 0.5116, 0.5743], ["O", 0.3805, 0.1467, 0.7775], ["O", 0.5458, 0.2597, 0.7164], ["Zn", 0.4944, 0.8251, 0.5751], ["Zn", 0.0152, 0.4209, 0.9044], ["O", 0.0036, 0.5085, 0.9701], ["Zn", 0.6452, 0.2658, 0.6827], ["Zn", 0.8405, 0.0068, 0.57], ["Zn", 0.4832, 0.926, 0.6784], ["O", 0.3165, 0.549, 0.6446], ["N", 0.9792, 0.8068, 0.683], ["O", 0.514, 0.3396, 0.8239], ["N", 0.8233, 0.1762, 0.9643], ["O", 0.4866, 0.2392, 0.6008], ["Zn", 0.8055, 0.0595, 0.6938], ["O", 0.6741, 0.3414, 0.5531]]}, "definitions": "The barrier for holes is the channel's valence edge less the insulator's, and that for electrons is the insulator's conduction edge less the channel's. By our own rule, the glass's valence edge passes over one filled level for every 20 anions, which in oxides usually puts it 0.2 to 0.7 eV under the highest, and with nitrogen can put it further. Its conduction edge passes over up to as many empty levels that are spread over fewer than ten atoms.", "run_times": ["r²SCAN and HSE06 on the channel's crystal (8 atoms): 8 s on 16 vCPUs (Intel Xeon).", "melt, quench and vibrations of the glass with PET-MAD, 6 runs (147 atoms): 2,649 to 4,424 s each on 4 vCPUs (AMD EPYC).", "r²SCAN relaxation of the glass in the DFT code, with no result: 371 s on 16 vCPUs (AMD EPYC).", "r²SCAN relaxation of the glass in the DFT code, 5 runs (147 atoms): 238 to 810 s each on 16 vCPUs (AMD EPYC, Intel Xeon).", "levels of the glass in the DFT code, once with HSE06 and twice with dielectric-dependent PBE0, 5 runs (147 atoms): 733 to 990 s each on 16 vCPUs (AMD EPYC).", "melt and quench of the insulator on the channel with PET-MAD, 10 runs (318 atoms): 708 to 2,526 s each on 16 vCPUs (AMD EPYC, Intel Xeon).", "r²SCAN relaxation of the stack in the DFT code, 10 runs (414 atoms): 269 to 983 s each on 16 vCPUs (AMD EPYC, Intel Xeon)."]}